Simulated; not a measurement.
{"formula": "V3Pd7", "space_group": "C2/m", "property": "plasma frequency and Fermi velocity", "method": {"name": "r²SCAN", "program": "The DFT code and BoltzTraP2 26.3.1", "known_error": "In our tests on 28 metals, its plasma frequencies missed the measured ones by 13% in the median and were mostly too high, most of all in the magnets Fe and FeSn, at 1.7 and 2.6 times the measured."}, "notes": ["BoltzTraP2 interpolated the bands from 2926 irreducible k-points. The sums over the Fermi surface are at 300 K, without spin–orbit coupling, averaged over magnetic domains. The plasma frequency is Drude's, unscreened. All electrons are taken to have one mean free path λ, which isn't calculated. Correlations that make electrons heavier are left out.", "These are the figures of the magnetic order that is given, and can change much with that order.", "The remaining notes are on the crystal's structure and ground state.", "r²SCAN can give a metal moments that are too large, or that the real one lacks, and can choose the wrong order."], "values": {"plasma_frequency_eV": 2.47, "rms_fermi_velocity_1e5_m_per_s": 2.09, "resistivity_times_mean_free_path_1e-16_ohm_m2": 18.5, "lowest_plasma_frequency_eV": 1.87, "highest_plasma_frequency_eV": 3.14, "resistivity_times_mean_free_path_along_best_axis_1e-16_ohm_m2": 12.1, "resistivity_times_mean_free_path_along_worst_axis_1e-16_ohm_m2": 30.8}, "structure": {"cell": {"a": 14.006, "b": 3.888, "c": 5.48, "beta": 101.7}, "sites": [["V", "2a", 0, 0, 0], ["V", "4i", 0.1989, 0, 0.6074], ["Pd", "2c", 0, 0, 0.5], ["Pd", "4i", 0.2011, 0, 0.1103], ["Pd", "4i", 0.3957, 0, 0.6892], ["Pd", "4i", 0.4027, 0, 0.1948]], "relaxed_in": "r²SCAN", "starting_structure": "a calculated one from the Alexandria database"}, "ground_state": {"method": "r²SCAN", "program": "dft", "energy_above_hull_meV_per_atom": 23, "magnetic_order": "antiferromagnetic"}, "notes_on_the_results": {"notes": ["The plasma frequency is 3.14 eV along c, 2.23 along b and 1.87 normal to the bc plane, with a root mean square of 2.47. On their own k-mesh, these sums have 0.78 states per eV and atom at the Fermi level.", "The resistivity times λ is 12.1 × 10⁻¹⁶ Ω m² along c, 21.1 along b and 30.8 normal to the bc plane, with a harmonic mean of 18.5."]}, "run_times": {"this_property": ["r²SCAN single point with band energies, 24 runs (20 atoms, 315 k-points, spin-polarised): from 72 s (bands at 248 k-points) to 2.9 min (bands at 266 k-points) on 16 vCPUs, summing to 50 min.", "BoltzTraP2, band interpolation and Boltzmann transport, 4 runs (20 atoms, 26 bands): from 5 s (136 irreducible k-points) to 44 s (2,926 irreducible k-points) on 4 vCPUs, summing to 65 s.", "Together these used 13 vCPU-hours."]}}